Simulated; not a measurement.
{"material": "amorphous Ge₀.₈B₀.₂O₁.₉ on GaN", "family": "amorphous insulators on GaN and silicon carbide", "design": {"channel": "GaN", "host": "Ge", "guest": "B", "share": 0.2, "nitrogen": 0}, "what": "one periodic stack of amorphous Ge₀.₈B₀.₂O₁.₉ and GaN(0001), with two interfaces", "formula": "Ga120B8Ge32H18N120O85", "method": "Quenched from the melt with the learned potential PET-MAD, and partly relaxed in r²SCAN with the channel's inner planes held. The barriers use this stack's line-up, HSE06 edges for the channel, and dielectric-dependent PBE0 edges for the vibrating glass. The channel is two mirrored halves, whose backs are capped with hydrogen and face each other across a gap.", "check_against_measurements": {"summary": "Barriers for holes were compared with 18 photoemission values from three groups, mostly of simple oxides on GaN. A change of insulator within one group's values was 0.63 eV off, against 1.03 eV for predicting no change, but among the metal oxides alone it was hardly better than predicting no change. Barriers for electrons failed the same check (1.6 eV off, no better than no change), and oxynitrides, the interface's own dipole and the other properties are unchecked.", "properties": {"barrier for holes": {"bar": "missed, with an error in a change of 0.63 eV, where 0.5 was allowed and predicting no change gives 1.03", "least_change_taken_as_resolved": "0.65 eV"}}, "failed": {"barrier for electrons": "an error in a change of 1.63 eV, against a bar of 0.50 and 1.60 for predicting no change"}}, "known_limit": "Against 12 measured cases on GaN and SiC, ten of this method's conduction edges were within about 0.8 eV, as often high as low. MgO's was about 3 eV too low, and that of an oxide of Al and Ti 1.5 eV too high. So a change in the barrier for electrons between insulators was no better than predicting none.", "caveats": ["By our own rule, a cell is partly crystallised if its cations' strongest Bragg peak is over half a perfect crystal's. Glassy ones have 0.15 to 0.4 of it, and some lie between.", "The hybrid's gaps of these glasses can miss those of real films by about 2 eV either way. Silica's is 9.9 eV against a measured 8.9 (Afanas'ev and Stesmans, 2000), and MgO's barriers on GaN are 2.3 eV for holes and 0.1 for electrons, against a measured 1.2 and 2.8 (Supardan and colleagues, 2019)."], "quench_ps": 14.1, "partly_crystallised": false, "strongest_bragg_peak_of_the_cations": 0.292, "barriers_ev": {"electrons": 1.516, "holes": 2.659}, "r2scan_gap_at_one_k_point_ev": 2.337, "largest_force_left_ev_angstrom": 0.056, "structure_from_learned_potential": {"lattice_angstrom": [[9.567, 5.524, 0.0], [-9.567, 5.524, 0.0], [0.0, 0.0, 47.237]], "sites_fractional": [["Ga", 0.9984, 0.501, 0.5957], ["Ga", 0.1648, 0.8371, 0.5941], ["Ga", 0.9933, 0.0015, 0.5926], ["Ga", 0.1632, 0.3283, 0.5918], ["Ga", 0.3324, 0.6645, 0.5924], ["Ga", 0.3313, 0.1624, 0.5909], ["Ga", 0.4975, 0.4947, 0.5899], ["Ga", 0.6637, 0.8237, 0.5974], ["Ga", 0.4979, 0.9945, 0.5938], ["Ga", 0.6598, 0.3313, 0.5964], ["Ga", 0.832, 0.6636, 0.5953], ["Ga", 0.8282, 0.1662, 0.5941], ["N", 0.1658, 0.6698, 0.581], ["N", 0.3311, 0.9948, 0.5797], ["N", 0.1636, 0.1635, 0.5792], ["N", 0.3294, 0.4946, 0.5789], ["N", 0.5024, 0.8287, 0.5807], ["N", 0.4968, 0.3288, 0.5786], ["N", 0.6664, 0.6624, 0.5804], ["N", 0.8219, 0.9956, 0.5806], ["N", 0.6595, 0.1657, 0.5808], ["N", 0.8294, 0.4957, 0.5818], ["N", 0.9969, 0.834, 0.581], ["N", 0.9996, 0.3346, 0.5808], ["Ga", 0.1663, 0.6672, 0.5394], ["Ga", 0.3332, 0.9985, 0.5386], ["Ga", 0.1662, 0.1663, 0.5383], ["Ga", 0.3326, 0.4992, 0.5381], ["Ga", 0.5016, 0.833, 0.5395], ["Ga", 0.5006, 0.3325, 0.5382], ["Ga", 0.6677, 0.6676, 0.5391], ["Ga", 0.8305, 0.9991, 0.5394], ["Ga", 0.6653, 0.167, 0.5396], ["Ga", 0.8323, 0.4989, 0.5401], ["Ga", 0.9996, 0.8332, 0.5393], ["Ga", 0.9997, 0.334, 0.5392], ["N", 0.0, 0.5, 0.5254], ["N", 0.1667, 0.8333, 0.5254], ["N", 0.0, 0.0, 0.5254], ["N", 0.1667, 0.3333, 0.5254], ["N", 0.3333, 0.6667, 0.5254], ["N", 0.3333, 0.1667, 0.5254], ["N", 0.5, 0.5, 0.5254], ["N", 0.6667, 0.8333, 0.5254], ["N", 0.5, 0.0, 0.5254], ["N", 0.6667, 0.3333, 0.5254], ["N", 0.8333, 0.6667, 0.5254], ["N", 0.8333, 0.1667, 0.5254], ["Ga", 0.0, 0.5, 0.484], ["Ga", 0.1667, 0.8333, 0.484], ["Ga", 0.0, 0.0, 0.484], ["Ga", 0.1667, 0.3333, 0.484], ["Ga", 0.3333, 0.6667, 0.484], ["Ga", 0.3333, 0.1667, 0.484], ["Ga", 0.5, 0.5, 0.484], ["Ga", 0.6667, 0.8333, 0.484], ["Ga", 0.5, 0.0, 0.484], ["Ga", 0.6667, 0.3333, 0.484], ["Ga", 0.8333, 0.6667, 0.484], ["Ga", 0.8333, 0.1667, 0.484], ["N", 0.1667, 0.6667, 0.4705], ["N", 0.3333, 1.0, 0.4705], ["N", 0.1667, 0.1667, 0.4705], ["N", 0.3333, 0.5, 0.4705], ["N", 0.5, 0.8333, 0.4705], ["N", 0.5, 0.3333, 0.4705], ["N", 0.6667, 0.6667, 0.4705], ["N", 0.8333, 1.0, 0.4705], ["N", 0.6667, 0.1667, 0.4705], ["N", 0.8333, 0.5, 0.4705], ["N", 0.0, 0.8333, 0.4705], ["N", 1.0, 0.3333, 0.4705], ["Ga", 0.1667, 0.6667, 0.429], ["Ga", 0.3333, 1.0, 0.429], ["Ga", 0.1667, 0.1667, 0.429], ["Ga", 0.3333, 0.5, 0.429], ["Ga", 0.5, 0.8333, 0.429], ["Ga", 0.5, 0.3333, 0.429], ["Ga", 0.6667, 0.6667, 0.429], ["Ga", 0.8333, 1.0, 0.429], ["Ga", 0.6667, 0.1667, 0.429], ["Ga", 0.8333, 0.5, 0.429], ["Ga", 0.0, 0.8333, 0.429], ["Ga", 1.0, 0.3333, 0.429], ["N", 0.0, 0.5, 0.4155], ["N", 0.1667, 0.8333, 0.4155], ["N", 0.0, 0.0, 0.4155], ["N", 0.1667, 0.3333, 0.4155], ["N", 0.3333, 0.6667, 0.4155], ["N", 0.3333, 0.1667, 0.4155], ["N", 0.5, 0.5, 0.4155], ["N", 0.6667, 0.8333, 0.4155], ["N", 0.5, 0.0, 0.4155], ["N", 0.6667, 0.3333, 0.4155], ["N", 0.8333, 0.6667, 0.4155], ["N", 0.8333, 0.1667, 0.4155], ["Ga", 0.0, 0.5, 0.374], ["Ga", 0.1667, 0.8333, 0.374], ["Ga", 0.0, 0.0, 0.374], ["Ga", 0.1667, 0.3333, 0.374], ["Ga", 0.3333, 0.6667, 0.374], ["Ga", 0.3333, 0.1667, 0.374], ["Ga", 0.5, 0.5, 0.374], ["Ga", 0.6667, 0.8333, 0.374], ["Ga", 0.5, 0.0, 0.374], ["Ga", 0.6667, 0.3333, 0.374], ["Ga", 0.8333, 0.6667, 0.374], ["Ga", 0.8333, 0.1667, 0.374], ["N", 0.1667, 0.6667, 0.3605], ["N", 0.3333, 1.0, 0.3605], ["N", 0.1667, 0.1667, 0.3605], ["N", 0.3333, 0.5, 0.3605], ["N", 0.5, 0.8333, 0.3605], ["N", 0.5, 0.3333, 0.3605], ["N", 0.6667, 0.6667, 0.3605], ["N", 0.8333, 1.0, 0.3605], ["N", 0.6667, 0.1667, 0.3605], ["N", 0.8333, 0.5, 0.3605], ["N", 0.0, 0.8333, 0.3605], ["N", 1.0, 0.3333, 0.3605], ["H", 0.3333, 1.0, 0.3389], ["H", 0.1667, 0.1667, 0.3389], ["H", 0.3333, 0.5, 0.3389], ["H", 0.5, 0.8333, 0.3389], ["H", 0.6667, 0.6667, 0.3389], ["H", 0.6667, 0.1667, 0.3389], ["H", 0.8333, 0.5, 0.3389], ["H", 0.0, 0.8333, 0.3389], ["H", 1.0, 0.3333, 0.3389], ["Ga", 1.0, 0.5056, 0.9993], ["Ga", 0.1679, 0.8393, 0.9999], ["Ga", 0.0015, 0.003, 0.9993], ["Ga", 0.168, 0.3425, 0.0005], ["Ga", 0.3322, 0.6701, 0.0018], ["Ga", 0.33, 0.1748, 0.9988], ["Ga", 0.4992, 0.5032, 0.9985], ["Ga", 0.6664, 0.8345, 0.0066], ["Ga", 0.5, 0.0074, 0.0002], ["Ga", 0.6703, 0.3368, 0.9989], ["Ga", 0.8359, 0.6698, 0.9987], ["Ga", 0.8362, 0.1708, 0.0002], ["N", 0.167, 0.6711, 0.0136], ["N", 0.3336, 0.0088, 0.0134], ["N", 0.1625, 0.1725, 0.014], ["N", 0.3371, 0.5063, 0.0147], ["N", 0.5003, 0.8379, 0.0141], ["N", 0.5027, 0.338, 0.0121], ["N", 0.6675, 0.6677, 0.0134], ["N", 0.8339, 0.0008, 0.0139], ["N", 0.6687, 0.1694, 0.0135], ["N", 0.8325, 0.5043, 0.0137], ["N", 0.9998, 0.835, 0.0133], ["N", 0.9994, 0.3394, 0.0139], ["Ga", 0.1658, 0.6668, 0.0549], ["Ga", 0.3331, 0.0016, 0.0546], ["Ga", 0.1665, 0.1676, 0.0548], ["Ga", 0.3341, 0.5003, 0.0552], ["Ga", 0.4988, 0.834, 0.0558], ["Ga", 0.5006, 0.3337, 0.0539], ["Ga", 0.6668, 0.6646, 0.0552], ["Ga", 0.8355, 0.0017, 0.0555], ["Ga", 0.6673, 0.1675, 0.0546], ["Ga", 0.8332, 0.5003, 0.0545], ["Ga", 0.9998, 0.8332, 0.0545], ["Ga", 0.0004, 0.3347, 0.0548], ["N", 0.0, 0.5, 0.0685], ["N", 0.1667, 0.8333, 0.0685], ["N", 0.0, 0.0, 0.0685], ["N", 0.1667, 0.3333, 0.0685], ["N", 0.3333, 0.6667, 0.0685], ["N", 0.3333, 0.1667, 0.0685], ["N", 0.5, 0.5, 0.0685], ["N", 0.6667, 0.8333, 0.0685], ["N", 0.5, 0.0, 0.0685], ["N", 0.6667, 0.3333, 0.0685], ["N", 0.8333, 0.6667, 0.0685], ["N", 0.8333, 0.1667, 0.0685], ["Ga", 0.0, 0.5, 0.11], ["Ga", 0.1667, 0.8333, 0.11], ["Ga", 0.0, 0.0, 0.11], ["Ga", 0.1667, 0.3333, 0.11], ["Ga", 0.3333, 0.6667, 0.11], ["Ga", 0.3333, 0.1667, 0.11], ["Ga", 0.5, 0.5, 0.11], ["Ga", 0.6667, 0.8333, 0.11], ["Ga", 0.5, 0.0, 0.11], ["Ga", 0.6667, 0.3333, 0.11], ["Ga", 0.8333, 0.6667, 0.11], ["Ga", 0.8333, 0.1667, 0.11], ["N", 0.1667, 0.6667, 0.1235], ["N", 0.3333, 1.0, 0.1235], ["N", 0.1667, 0.1667, 0.1235], ["N", 0.3333, 0.5, 0.1235], ["N", 0.5, 0.8333, 0.1235], ["N", 0.5, 0.3333, 0.1235], ["N", 0.6667, 0.6667, 0.1235], ["N", 0.8333, 1.0, 0.1235], ["N", 0.6667, 0.1667, 0.1235], ["N", 0.8333, 0.5, 0.1235], ["N", 0.0, 0.8333, 0.1235], ["N", 1.0, 0.3333, 0.1235], ["Ga", 0.1667, 0.6667, 0.1649], ["Ga", 0.3333, 1.0, 0.1649], ["Ga", 0.1667, 0.1667, 0.1649], ["Ga", 0.3333, 0.5, 0.1649], ["Ga", 0.5, 0.8333, 0.1649], ["Ga", 0.5, 0.3333, 0.1649], ["Ga", 0.6667, 0.6667, 0.1649], ["Ga", 0.8333, 1.0, 0.1649], ["Ga", 0.6667, 0.1667, 0.1649], ["Ga", 0.8333, 0.5, 0.1649], ["Ga", 0.0, 0.8333, 0.1649], ["Ga", 1.0, 0.3333, 0.1649], ["N", 0.0, 0.5, 0.1785], ["N", 0.1667, 0.8333, 0.1785], ["N", 0.0, 0.0, 0.1785], ["N", 0.1667, 0.3333, 0.1785], ["N", 0.3333, 0.6667, 0.1785], ["N", 0.3333, 0.1667, 0.1785], ["N", 0.5, 0.5, 0.1785], ["N", 0.6667, 0.8333, 0.1785], ["N", 0.5, 0.0, 0.1785], ["N", 0.6667, 0.3333, 0.1785], ["N", 0.8333, 0.6667, 0.1785], ["N", 0.8333, 0.1667, 0.1785], ["Ga", 0.0, 0.5, 0.2199], ["Ga", 0.1667, 0.8333, 0.2199], ["Ga", 0.0, 0.0, 0.2199], ["Ga", 0.1667, 0.3333, 0.2199], ["Ga", 0.3333, 0.6667, 0.2199], ["Ga", 0.3333, 0.1667, 0.2199], ["Ga", 0.5, 0.5, 0.2199], ["Ga", 0.6667, 0.8333, 0.2199], ["Ga", 0.5, 0.0, 0.2199], ["Ga", 0.6667, 0.3333, 0.2199], ["Ga", 0.8333, 0.6667, 0.2199], ["Ga", 0.8333, 0.1667, 0.2199], ["N", 0.1667, 0.6667, 0.2335], ["N", 0.3333, 1.0, 0.2335], ["N", 0.1667, 0.1667, 0.2335], ["N", 0.3333, 0.5, 0.2335], ["N", 0.5, 0.8333, 0.2335], ["N", 0.5, 0.3333, 0.2335], ["N", 0.6667, 0.6667, 0.2335], ["N", 0.8333, 1.0, 0.2335], ["N", 0.6667, 0.1667, 0.2335], ["N", 0.8333, 0.5, 0.2335], ["N", 0.0, 0.8333, 0.2335], ["N", 1.0, 0.3333, 0.2335], ["H", 0.3333, 1.0, 0.2551], ["H", 0.1667, 0.1667, 0.2551], ["H", 0.3333, 0.5, 0.2551], ["H", 0.5, 0.8333, 0.2551], ["H", 0.6667, 0.6667, 0.2551], ["H", 0.6667, 0.1667, 0.2551], ["H", 0.8333, 0.5, 0.2551], ["H", 0.0, 0.8333, 0.2551], ["H", 1.0, 0.3333, 0.2551], ["O", 0.2277, 0.7262, 0.6707], ["O", 0.0881, 0.9613, 0.7225], ["O", 0.455, 0.341, 0.6717], ["O", 0.5015, 0.9982, 0.962], ["O", 0.1948, 0.2747, 0.7998], ["Ge", 0.7603, 0.728, 0.6572], ["O", 0.3327, 0.5211, 0.681], ["O", 0.839, 0.482, 0.734], ["O", 0.0019, 0.1709, 0.7554], ["O", 0.3728, 0.6601, 0.8688], ["O", 0.5879, 0.3403, 0.8722], ["B", 0.4057, 0.5901, 0.8883], ["O", 0.3387, 0.6298, 0.6297], ["O", 0.5954, 0.08, 0.8852], ["Ge", 0.9344, 0.1988, 0.9298], ["O", 0.095, 0.5104, 0.7573], ["Ge", 0.4956, 0.9671, 0.6669], ["Ge", 0.0531, 0.1229, 0.7869], ["Ge", 0.8471, 0.6893, 0.9253], ["O", 0.7669, 0.7612, 0.9057], ["Ge", 0.3316, 0.4878, 0.6454], ["O", 0.3099, 0.8443, 0.9135], ["O", 0.7886, 0.622, 0.8617], ["O", 0.3578, 0.1007, 0.8612], ["O", 0.2073, 0.0362, 0.9169], ["O", 0.3043, 0.3266, 0.8583], ["O", 0.2853, 0.6504, 0.7264], ["O", 0.555, 0.8477, 0.9233], ["Ge", 0.0656, 0.1611, 0.6546], ["Ge", 0.7024, 0.3088, 0.7386], ["O", 0.0997, 0.22, 0.923], ["O", 0.5181, 0.5722, 0.8834], ["Ge", 0.7093, 0.247, 0.8095], ["Ge", 0.7641, 0.4673, 0.8748], ["O", 0.3156, 0.6887, 0.7925], ["O", 0.8056, 0.9726, 0.7198], ["Ge", 0.1762, 0.8718, 0.9271], ["O", 0.1378, 0.7795, 0.764], ["O", 0.9685, 0.6571, 0.6856], ["B", 0.5122, 0.3708, 0.6447], ["O", 0.9839, 0.5314, 0.9614], ["O", 0.4684, 0.4604, 0.6303], ["O", 0.7374, 0.4198, 0.8155], ["Ge", 0.1599, 0.123, 0.9418], ["Ge", 0.9045, 0.8893, 0.7154], ["O", 0.3512, 0.6883, 0.9612], ["O", 0.1134, 0.0038, 0.7821], ["O", 0.0717, 0.4791, 0.7075], ["O", 0.5556, 0.1313, 0.826], ["O", 0.3738, 0.0191, 0.679], ["Ge", 0.5538, 0.4413, 0.7008], ["Ge", 0.6591, 0.9741, 0.8986], ["B", 0.3051, 0.7315, 0.8625], ["Ge", 0.4176, 0.8506, 0.9416], ["O", 0.3824, 0.8624, 0.8512], ["Ge", 0.337, 0.5213, 0.9476], ["O", 0.8157, 0.3641, 0.6794], ["O", 0.913, 0.0428, 0.8096], ["O", 0.1487, 0.8628, 0.6366], ["B", 0.1521, 0.545, 0.731], ["O", 0.8333, 0.0623, 0.9064], ["O", 0.4879, 0.8263, 0.6859], ["B", 0.3776, 0.607, 0.7912], ["O", 0.3087, 0.2203, 0.9625], ["O", 0.0206, 0.9926, 0.9613], ["B", 0.5003, 0.5322, 0.7544], ["O", 0.1805, 0.4087, 0.9642], ["O", 0.6277, 0.27, 0.7741], ["O", 0.6651, 0.0851, 0.6769], ["B", 0.7906, 0.052, 0.8043], ["Ge", 0.842, 0.4137, 0.9414], ["Ge", 0.476, 0.039, 0.8573], ["O", 0.8088, 0.6732, 0.9605], ["O", 0.8679, 0.1548, 0.9635], ["Ge", 0.8199, 0.2214, 0.6645], ["O", 0.0162, 0.7496, 0.9133], ["Ge", 0.0707, 0.6907, 0.6546], ["O", 0.336, 0.1572, 0.6293], ["O", 0.6739, 0.5958, 0.6836], ["O", 0.489, 0.5344, 0.9606], ["Ge", 0.9255, 0.4976, 0.7017], ["O", 0.0213, 0.548, 0.6331], ["O", 0.8554, 0.6805, 0.6342], ["O", 0.7653, 0.1965, 0.7324], ["O", 0.7918, 0.5036, 0.9136], ["O", 0.6132, 0.3541, 0.6333], ["O", 0.6508, 0.8624, 0.8711], ["O", 0.69, 0.3256, 0.9606], ["O", 0.6648, 0.78, 0.6357], ["Ge", 0.0559, 0.8751, 0.7559], ["O", 0.1812, 0.3263, 0.6339], ["Ge", 0.5969, 0.4009, 0.7946], ["O", 0.1615, 0.1003, 0.6731], ["Ge", 0.4309, 0.2776, 0.8528], ["O", 0.2031, 0.848, 0.9623], ["O", 0.1075, 0.401, 0.8422], ["Ge", 0.6866, 0.6996, 0.8716], ["O", 0.8996, 0.3303, 0.9182], ["O", 0.3826, 0.5388, 0.815], ["O", 0.8823, 0.8615, 0.679], ["O", 0.5973, 0.5089, 0.7689], ["O", 0.9688, 0.0465, 0.6285], ["B", 0.6828, 0.8752, 0.8419], ["Ge", 0.147, 0.6464, 0.782], ["O", 0.4757, 0.496, 0.7265], ["Ge", 0.0484, 0.5202, 0.844], ["O", 0.8728, 0.7803, 0.7465], ["Ge", 0.8219, 0.0855, 0.7473], ["O", 0.6913, 0.9803, 0.8269], ["O", 0.967, 0.2077, 0.6758], ["O", 0.8849, 0.4252, 0.8611], ["O", 0.5724, 0.3082, 0.7178], ["O", 0.8246, 0.24, 0.6283], ["O", 0.4355, 0.5957, 0.7664], ["O", 0.3206, 0.535, 0.9115], ["O", 0.8397, 0.2118, 0.8059], ["O", 0.7004, 0.7644, 0.8357], ["Ge", 0.2606, 0.0356, 0.6561], ["O", 0.4526, 0.3198, 0.816], ["Ge", 0.3274, 0.6758, 0.6902], ["Ge", 0.2456, 0.3839, 0.8292], ["O", 0.4679, 0.9508, 0.6309], ["O", 0.1622, 0.6694, 0.863], ["O", 0.0311, 0.5803, 0.8105], ["O", 0.7227, 0.0043, 0.777]]}, "structure_after_r2scan": {"lattice_angstrom": [[9.567, 5.524, 0.0], [-9.567, 5.524, 0.0], [0.0, 0.0, 47.237]], "sites_fractional": [["Ga", 0.0015, 0.5008, 0.5957], ["Ga", 0.1672, 0.8357, 0.5943], ["Ga", 0.9969, 0.0011, 0.5926], ["Ga", 0.1657, 0.3275, 0.5921], ["Ga", 0.3355, 0.6641, 0.5927], ["Ga", 0.3336, 0.1614, 0.5912], ["Ga", 0.5002, 0.4944, 0.5901], ["Ga", 0.6675, 0.8242, 0.5977], ["Ga", 0.5008, 0.9937, 0.5941], ["Ga", 0.6626, 0.3321, 0.5961], ["Ga", 0.8345, 0.6634, 0.5953], ["Ga", 0.8312, 0.1667, 0.594], ["N", 0.169, 0.6695, 0.5811], ["N", 0.3337, 0.9938, 0.5799], ["N", 0.1665, 0.1636, 0.5792], ["N", 0.3319, 0.4939, 0.5792], ["N", 0.5052, 0.8282, 0.5808], ["N", 0.4987, 0.3284, 0.5787], ["N", 0.6686, 0.6623, 0.5806], ["N", 0.8258, 0.9962, 0.5809], ["N", 0.6622, 0.166, 0.5811], ["N", 0.8327, 0.4961, 0.5817], ["N", 0.9998, 0.8334, 0.5811], ["N", 0.0028, 0.3349, 0.5808], ["Ga", 0.1668, 0.6673, 0.5395], ["Ga", 0.3334, 0.9983, 0.5388], ["Ga", 0.1666, 0.1665, 0.5383], ["Ga", 0.3328, 0.4992, 0.5382], ["Ga", 0.5019, 0.833, 0.5396], ["Ga", 0.5006, 0.3325, 0.5382], ["Ga", 0.668, 0.6676, 0.5392], ["Ga", 0.8309, 0.999, 0.5395], ["Ga", 0.6655, 0.167, 0.5397], ["Ga", 0.8328, 0.4991, 0.54], ["Ga", 0.0, 0.8331, 0.5393], ["Ga", 0.0002, 0.3341, 0.5392], ["N", 0.0, 0.5, 0.5254], ["N", 0.1667, 0.8333, 0.5254], ["N", 0.0, 0.0, 0.5254], ["N", 0.1667, 0.3333, 0.5254], ["N", 0.3333, 0.6667, 0.5254], ["N", 0.3333, 0.1667, 0.5254], ["N", 0.5, 0.5, 0.5254], ["N", 0.6667, 0.8333, 0.5254], ["N", 0.5, 0.0, 0.5254], ["N", 0.6667, 0.3333, 0.5254], ["N", 0.8333, 0.6667, 0.5254], ["N", 0.8333, 0.1667, 0.5254], ["Ga", 0.0, 0.5, 0.484], ["Ga", 0.1667, 0.8333, 0.484], ["Ga", 0.0, 0.0, 0.484], ["Ga", 0.1667, 0.3333, 0.484], ["Ga", 0.3333, 0.6667, 0.484], ["Ga", 0.3333, 0.1667, 0.484], ["Ga", 0.5, 0.5, 0.484], ["Ga", 0.6667, 0.8333, 0.484], ["Ga", 0.5, 0.0, 0.484], ["Ga", 0.6667, 0.3333, 0.484], ["Ga", 0.8333, 0.6667, 0.484], ["Ga", 0.8333, 0.1667, 0.484], ["N", 0.1667, 0.6667, 0.4705], ["N", 0.3333, 1.0, 0.4705], ["N", 0.1667, 0.1667, 0.4705], ["N", 0.3333, 0.5, 0.4705], ["N", 0.5, 0.8333, 0.4705], ["N", 0.5, 0.3333, 0.4705], ["N", 0.6667, 0.6667, 0.4705], ["N", 0.8333, 1.0, 0.4705], ["N", 0.6667, 0.1667, 0.4705], ["N", 0.8333, 0.5, 0.4705], ["N", 0.0, 0.8333, 0.4705], ["N", 1.0, 0.3333, 0.4705], ["Ga", 0.1667, 0.6667, 0.429], ["Ga", 0.3333, 1.0, 0.429], ["Ga", 0.1667, 0.1667, 0.429], ["Ga", 0.3333, 0.5, 0.429], ["Ga", 0.5, 0.8333, 0.429], ["Ga", 0.5, 0.3333, 0.429], ["Ga", 0.6667, 0.6667, 0.429], ["Ga", 0.8333, 1.0, 0.429], ["Ga", 0.6667, 0.1667, 0.429], ["Ga", 0.8333, 0.5, 0.429], ["Ga", 0.0, 0.8333, 0.429], ["Ga", 1.0, 0.3333, 0.429], ["N", 0.0, 0.5, 0.4155], ["N", 0.1667, 0.8333, 0.4155], ["N", 0.0, 0.0, 0.4155], ["N", 0.1667, 0.3333, 0.4155], ["N", 0.3333, 0.6667, 0.4155], ["N", 0.3333, 0.1667, 0.4155], ["N", 0.5, 0.5, 0.4155], ["N", 0.6667, 0.8333, 0.4155], ["N", 0.5, 0.0, 0.4155], ["N", 0.6667, 0.3333, 0.4155], ["N", 0.8333, 0.6667, 0.4155], ["N", 0.8333, 0.1667, 0.4155], ["Ga", 0.0, 0.5, 0.374], ["Ga", 0.1667, 0.8333, 0.374], ["Ga", 0.0, 0.0, 0.374], ["Ga", 0.1667, 0.3333, 0.374], ["Ga", 0.3333, 0.6667, 0.374], ["Ga", 0.3333, 0.1667, 0.374], ["Ga", 0.5, 0.5, 0.374], ["Ga", 0.6667, 0.8333, 0.374], ["Ga", 0.5, 0.0, 0.374], ["Ga", 0.6667, 0.3333, 0.374], ["Ga", 0.8333, 0.6667, 0.374], ["Ga", 0.8333, 0.1667, 0.374], ["N", 0.1667, 0.6667, 0.3605], ["N", 0.3333, 1.0, 0.3605], ["N", 0.1667, 0.1667, 0.3605], ["N", 0.3333, 0.5, 0.3605], ["N", 0.5, 0.8333, 0.3605], ["N", 0.5, 0.3333, 0.3605], ["N", 0.6667, 0.6667, 0.3605], ["N", 0.8333, 1.0, 0.3605], ["N", 0.6667, 0.1667, 0.3605], ["N", 0.8333, 0.5, 0.3605], ["N", 0.0, 0.8333, 0.3605], ["N", 1.0, 0.3333, 0.3605], ["H", 0.3333, 1.0, 0.3389], ["H", 0.1667, 0.1667, 0.3389], ["H", 0.3333, 0.5, 0.3389], ["H", 0.5, 0.8333, 0.3389], ["H", 0.6667, 0.6667, 0.3389], ["H", 0.6667, 0.1667, 0.3389], ["H", 0.8333, 0.5, 0.3389], ["H", 0.0, 0.8333, 0.3389], ["H", 1.0, 0.3333, 0.3389], ["Ga", 0.0004, 0.5052, 0.9996], ["Ga", 0.1693, 0.839, 0.9999], ["Ga", 0.0027, 0.0026, 0.9994], ["Ga", 0.1684, 0.3422, 0.0005], ["Ga", 0.3339, 0.6704, 0.0016], ["Ga", 0.3311, 0.1737, 0.9986], ["Ga", 0.5004, 0.5027, 0.9986], ["Ga", 0.6676, 0.8351, 0.0064], ["Ga", 0.5014, 0.0059, 0.9999], ["Ga", 0.6715, 0.3356, 0.9989], ["Ga", 0.8367, 0.6693, 0.9987], ["Ga", 0.837, 0.1699, 0.9999], ["N", 0.1683, 0.6708, 0.0135], ["N", 0.3358, 0.0084, 0.0132], ["N", 0.1645, 0.1726, 0.0138], ["N", 0.3379, 0.5065, 0.0145], ["N", 0.5009, 0.8371, 0.0142], ["N", 0.5035, 0.3371, 0.012], ["N", 0.6684, 0.6678, 0.0132], ["N", 0.8355, 0.001, 0.0138], ["N", 0.6696, 0.1681, 0.0135], ["N", 0.8331, 0.5038, 0.0138], ["N", 0.0011, 0.8347, 0.0133], ["N", 0.0, 0.3388, 0.0138], ["Ga", 0.166, 0.6668, 0.0548], ["Ga", 0.3335, 0.0017, 0.0544], ["Ga", 0.1666, 0.1677, 0.0547], ["Ga", 0.334, 0.5004, 0.0552], ["Ga", 0.4988, 0.834, 0.0558], ["Ga", 0.5005, 0.3334, 0.0539], ["Ga", 0.6669, 0.6647, 0.0551], ["Ga", 0.8356, 0.0019, 0.0555], ["Ga", 0.6672, 0.1672, 0.0546], ["Ga", 0.8331, 0.5002, 0.0546], ["Ga", 1.0, 0.8331, 0.0545], ["Ga", 0.0003, 0.3346, 0.0547], ["N", 0.0, 0.5, 0.0685], ["N", 0.1667, 0.8333, 0.0685], ["N", 0.0, 0.0, 0.0685], ["N", 0.1667, 0.3333, 0.0685], ["N", 0.3333, 0.6667, 0.0685], ["N", 0.3333, 0.1667, 0.0685], ["N", 0.5, 0.5, 0.0685], ["N", 0.6667, 0.8333, 0.0685], ["N", 0.5, 0.0, 0.0685], ["N", 0.6667, 0.3333, 0.0685], ["N", 0.8333, 0.6667, 0.0685], ["N", 0.8333, 0.1667, 0.0685], ["Ga", 0.0, 0.5, 0.11], ["Ga", 0.1667, 0.8333, 0.11], ["Ga", 0.0, 0.0, 0.11], ["Ga", 0.1667, 0.3333, 0.11], ["Ga", 0.3333, 0.6667, 0.11], ["Ga", 0.3333, 0.1667, 0.11], ["Ga", 0.5, 0.5, 0.11], ["Ga", 0.6667, 0.8333, 0.11], ["Ga", 0.5, 0.0, 0.11], ["Ga", 0.6667, 0.3333, 0.11], ["Ga", 0.8333, 0.6667, 0.11], ["Ga", 0.8333, 0.1667, 0.11], ["N", 0.1667, 0.6667, 0.1235], ["N", 0.3333, 1.0, 0.1235], ["N", 0.1667, 0.1667, 0.1235], ["N", 0.3333, 0.5, 0.1235], ["N", 0.5, 0.8333, 0.1235], ["N", 0.5, 0.3333, 0.1235], ["N", 0.6667, 0.6667, 0.1235], ["N", 0.8333, 1.0, 0.1235], ["N", 0.6667, 0.1667, 0.1235], ["N", 0.8333, 0.5, 0.1235], ["N", 0.0, 0.8333, 0.1235], ["N", 1.0, 0.3333, 0.1235], ["Ga", 0.1667, 0.6667, 0.1649], ["Ga", 0.3333, 1.0, 0.1649], ["Ga", 0.1667, 0.1667, 0.1649], ["Ga", 0.3333, 0.5, 0.1649], ["Ga", 0.5, 0.8333, 0.1649], ["Ga", 0.5, 0.3333, 0.1649], ["Ga", 0.6667, 0.6667, 0.1649], ["Ga", 0.8333, 1.0, 0.1649], ["Ga", 0.6667, 0.1667, 0.1649], ["Ga", 0.8333, 0.5, 0.1649], ["Ga", 0.0, 0.8333, 0.1649], ["Ga", 1.0, 0.3333, 0.1649], ["N", 0.0, 0.5, 0.1785], ["N", 0.1667, 0.8333, 0.1785], ["N", 0.0, 0.0, 0.1785], ["N", 0.1667, 0.3333, 0.1785], ["N", 0.3333, 0.6667, 0.1785], ["N", 0.3333, 0.1667, 0.1785], ["N", 0.5, 0.5, 0.1785], ["N", 0.6667, 0.8333, 0.1785], ["N", 0.5, 0.0, 0.1785], ["N", 0.6667, 0.3333, 0.1785], ["N", 0.8333, 0.6667, 0.1785], ["N", 0.8333, 0.1667, 0.1785], ["Ga", 0.0, 0.5, 0.2199], ["Ga", 0.1667, 0.8333, 0.2199], ["Ga", 0.0, 0.0, 0.2199], ["Ga", 0.1667, 0.3333, 0.2199], ["Ga", 0.3333, 0.6667, 0.2199], ["Ga", 0.3333, 0.1667, 0.2199], ["Ga", 0.5, 0.5, 0.2199], ["Ga", 0.6667, 0.8333, 0.2199], ["Ga", 0.5, 0.0, 0.2199], ["Ga", 0.6667, 0.3333, 0.2199], ["Ga", 0.8333, 0.6667, 0.2199], ["Ga", 0.8333, 0.1667, 0.2199], ["N", 0.1667, 0.6667, 0.2335], ["N", 0.3333, 1.0, 0.2335], ["N", 0.1667, 0.1667, 0.2335], ["N", 0.3333, 0.5, 0.2335], ["N", 0.5, 0.8333, 0.2335], ["N", 0.5, 0.3333, 0.2335], ["N", 0.6667, 0.6667, 0.2335], ["N", 0.8333, 1.0, 0.2335], ["N", 0.6667, 0.1667, 0.2335], ["N", 0.8333, 0.5, 0.2335], ["N", 0.0, 0.8333, 0.2335], ["N", 1.0, 0.3333, 0.2335], ["H", 0.3333, 1.0, 0.2551], ["H", 0.1667, 0.1667, 0.2551], ["H", 0.3333, 0.5, 0.2551], ["H", 0.5, 0.8333, 0.2551], ["H", 0.6667, 0.6667, 0.2551], ["H", 0.6667, 0.1667, 0.2551], ["H", 0.8333, 0.5, 0.2551], ["H", 0.0, 0.8333, 0.2551], ["H", 1.0, 0.3333, 0.2551], ["O", 0.2352, 0.7225, 0.6724], ["O", 0.0948, 0.9496, 0.7243], ["O", 0.4664, 0.3436, 0.6721], ["O", 0.5137, 0.9917, 0.9618], ["O", 0.1831, 0.2247, 0.8054], ["Ge", 0.7678, 0.7287, 0.6572], ["O", 0.3419, 0.5185, 0.6813], ["O", 0.8505, 0.4741, 0.735], ["O", 1.0, 0.1514, 0.759], ["O", 0.4033, 0.6831, 0.8712], ["O", 0.5894, 0.3268, 0.873], ["B", 0.4172, 0.5947, 0.8898], ["O", 0.3428, 0.627, 0.63], ["O", 0.5902, 0.0542, 0.8797], ["Ge", 0.9363, 0.1948, 0.9296], ["O", 0.1087, 0.496, 0.7587], ["Ge", 0.5034, 0.9636, 0.6672], ["Ge", 0.0359, 0.0866, 0.7901], ["Ge", 0.8536, 0.6816, 0.9256], ["O", 0.7796, 0.7548, 0.9048], ["Ge", 0.3367, 0.4853, 0.6457], ["O", 0.3175, 0.8439, 0.9135], ["O", 0.7881, 0.6074, 0.8607], ["O", 0.3573, 0.0904, 0.8601], ["O", 0.1994, 0.024, 0.916], ["O", 0.3094, 0.3181, 0.8603], ["O", 0.2989, 0.6414, 0.7277], ["O", 0.5613, 0.8415, 0.921], ["Ge", 0.0742, 0.1553, 0.6552], ["Ge", 0.7093, 0.3022, 0.7386], ["O", 0.1007, 0.2137, 0.9226], ["O", 0.5244, 0.5685, 0.886], ["Ge", 0.6958, 0.2189, 0.808], ["Ge", 0.765, 0.4553, 0.8753], ["O", 0.3304, 0.6905, 0.79], ["O", 0.8201, 0.9708, 0.7187], ["Ge", 0.1806, 0.8657, 0.9272], ["O", 0.1265, 0.7507, 0.7642], ["O", 0.9741, 0.6491, 0.686], ["B", 0.522, 0.374, 0.6452], ["O", 0.9861, 0.5283, 0.9615], ["O", 0.4751, 0.4608, 0.6306], ["O", 0.74, 0.3952, 0.8164], ["Ge", 0.159, 0.1146, 0.9413], ["Ge", 0.9143, 0.8827, 0.7149], ["O", 0.3587, 0.6865, 0.9609], ["O", 0.0918, 0.9647, 0.7848], ["O", 0.0843, 0.4767, 0.7086], ["O", 0.5346, 0.1029, 0.8218], ["O", 0.3832, 0.0176, 0.6791], ["Ge", 0.5644, 0.4432, 0.7015], ["Ge", 0.6653, 0.9643, 0.8956], ["B", 0.3039, 0.7161, 0.8635], ["Ge", 0.4286, 0.8477, 0.9405], ["O", 0.3433, 0.8386, 0.8493], ["Ge", 0.3379, 0.5166, 0.9474], ["O", 0.8284, 0.3586, 0.6802], ["O", 0.8867, 0.0027, 0.8105], ["O", 0.1553, 0.858, 0.6374], ["B", 0.165, 0.5364, 0.7325], ["O", 0.8354, 0.0631, 0.9055], ["O", 0.4955, 0.8237, 0.6866], ["B", 0.3702, 0.5902, 0.7926], ["O", 0.3096, 0.2084, 0.9616], ["O", 0.0186, 0.9891, 0.9613], ["B", 0.5127, 0.5226, 0.7565], ["O", 0.1814, 0.4031, 0.9637], ["O", 0.6277, 0.2597, 0.7735], ["O", 0.6728, 0.0809, 0.6775], ["B", 0.767, 0.0153, 0.803], ["Ge", 0.8456, 0.4084, 0.9417], ["Ge", 0.4614, 0.014, 0.8539], ["O", 0.81, 0.6666, 0.9605], ["O", 0.8674, 0.1521, 0.9631], ["Ge", 0.8291, 0.215, 0.6651], ["O", 0.0225, 0.7338, 0.9144], ["Ge", 0.0801, 0.6862, 0.6554], ["O", 0.3378, 0.1527, 0.6295], ["O", 0.6793, 0.6009, 0.6844], ["O", 0.488, 0.5259, 0.9604], ["Ge", 0.9368, 0.4922, 0.7027], ["O", 0.0297, 0.5463, 0.6333], ["O", 0.8555, 0.6741, 0.634], ["O", 0.7734, 0.1898, 0.7334], ["O", 0.792, 0.4949, 0.9139], ["O", 0.6191, 0.3532, 0.6332], ["O", 0.6877, 0.8634, 0.8692], ["O", 0.6935, 0.319, 0.9609], ["O", 0.674, 0.7847, 0.6361], ["Ge", 0.049, 0.8505, 0.7564], ["O", 0.187, 0.3223, 0.6342], ["Ge", 0.6078, 0.3954, 0.7957], ["O", 0.1717, 0.0983, 0.6744], ["Ge", 0.4345, 0.269, 0.8534], ["O", 0.2097, 0.8501, 0.9626], ["O", 0.0817, 0.3524, 0.8449], ["Ge", 0.6901, 0.6875, 0.8717], ["O", 0.9062, 0.3293, 0.9183], ["O", 0.3353, 0.5146, 0.8171], ["O", 0.8979, 0.8591, 0.6783], ["O", 0.6177, 0.5048, 0.7692], ["O", 0.9804, 0.0377, 0.6294], ["B", 0.6674, 0.842, 0.8394], ["Ge", 0.1539, 0.6316, 0.7835], ["O", 0.4877, 0.4937, 0.7282], ["Ge", 0.0462, 0.4895, 0.8461], ["O", 0.8699, 0.7624, 0.7443], ["Ge", 0.8246, 0.0724, 0.7473], ["O", 0.6562, 0.9343, 0.8231], ["O", 0.9757, 0.2015, 0.6765], ["O", 0.8823, 0.4078, 0.8626], ["O", 0.5848, 0.3083, 0.7171], ["O", 0.8353, 0.2341, 0.629], ["O", 0.4405, 0.5701, 0.771], ["O", 0.3226, 0.5349, 0.9114], ["O", 0.8203, 0.1748, 0.8062], ["O", 0.6647, 0.7198, 0.8345], ["Ge", 0.2679, 0.0323, 0.6565], ["O", 0.464, 0.3296, 0.8173], ["Ge", 0.3366, 0.672, 0.6915], ["Ge", 0.2272, 0.3496, 0.8315], ["O", 0.4758, 0.9484, 0.6312], ["O", 0.1644, 0.625, 0.8673], ["O", 0.0434, 0.5586, 0.8126], ["O", 0.713, 0.9766, 0.7744]]}, "definitions": "The barrier for holes is the channel's valence edge less the insulator's, and that for electrons is the insulator's conduction edge less the channel's. By our own rule, the glass's valence edge passes over one filled level for every 20 anions, which in oxides usually puts it 0.2 to 0.7 eV under the highest, and with nitrogen can put it further. Its conduction edge passes over up to as many empty levels that are spread over fewer than ten atoms.", "run_times": ["r²SCAN and HSE06 on the channel's crystal (4 atoms): 11 s on 16 vCPUs (Intel Xeon).", "melt, quench and vibrations of the glass with PET-MAD, 6 runs (116 atoms): 2,607 to 2,742 s each on 4 vCPUs (AMD EPYC).", "r²SCAN relaxation of the glass in the DFT code, 6 runs (116 atoms): 144 to 982 s each on 16 vCPUs (AMD EPYC, Intel Xeon).", "levels of the glass in the DFT code, once with HSE06 and twice with dielectric-dependent PBE0, 6 runs (116 atoms): 396 to 903 s each on 16 vCPUs (AMD EPYC, Intel Xeon).", "melt and quench of the insulator on the channel with PET-MAD, 10 runs (293 atoms): 1,197 to 1,933 s each on 16 vCPUs (AMD EPYC).", "r²SCAN relaxation of the stack in the DFT code, 10 runs (383 atoms): 331 to 1,830 s each on 16 vCPUs (AMD EPYC, Intel Xeon)."]}